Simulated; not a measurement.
{"formula": "V2WMo2", "space_group": "C2/m", "property": "plasma frequency and Fermi velocity", "method": {"name": "r²SCAN", "program": "The DFT code and BoltzTraP2 26.3.1", "known_error": "In our tests on 28 metals, its plasma frequencies missed the measured ones by 13% in the median and were mostly too high, most of all in the magnets Fe and FeSn, at 1.7 and 2.6 times the measured."}, "notes": ["BoltzTraP2 interpolated the bands from 8845 irreducible k-points. The sums over the Fermi surface are at 300 K, without spin–orbit coupling. The plasma frequency is Drude's, unscreened. All electrons are taken to have one mean free path λ, which isn't calculated. Correlations that make electrons heavier are left out."], "values": {"plasma_frequency_eV": 5.64, "rms_fermi_velocity_1e5_m_per_s": 5.76, "resistivity_times_mean_free_path_1e-16_ohm_m2": 9.7, "lowest_plasma_frequency_eV": 5.25, "highest_plasma_frequency_eV": 5.97, "resistivity_times_mean_free_path_along_best_axis_1e-16_ohm_m2": 8.94, "resistivity_times_mean_free_path_along_worst_axis_1e-16_ohm_m2": 10.6}, "structure": {"cell": {"a": 9.337, "b": 4.338, "c": 7.533, "beta": 105.72}, "sites": [["V", "4i", 0.0536, 0, 0.3524], ["V", "4i", 0.249, 0, 0.7464], ["W", "4i", 0.4484, 0, 0.1515], ["Mo", "4i", 0.1492, 0, 0.0508], ["Mo", "4i", 0.3507, 0, 0.4516]], "relaxed_in": "r²SCAN", "starting_structure": "a calculated one from the Alexandria database"}, "ground_state": {"method": "r²SCAN", "program": "dft", "energy_above_hull_meV_per_atom": 3, "magnetic_order": "none"}, "notes_on_the_results": {"notes": ["The plasma frequency is 5.97 eV at 4° from c, 5.67 along b and 5.25 at 4° from the normal to the bc plane, with a root mean square of 5.64. On their own k-mesh, these sums have 0.54 states per eV and atom at the Fermi level.", "The resistivity times λ is 8.94 × 10⁻¹⁶ Ω m² at 4° from c, 9.67 along b and 10.6 at 4° from the normal to the bc plane, with a harmonic mean of 9.70."]}, "run_times": {"this_property": ["r²SCAN single point with band energies, 17 runs (10 atoms, 384 k-points): from 10 s (bands at 134 k-points) to 36 s (bands at 1,263 k-points) on 16 vCPUs, summing to 7.0 min.", "BoltzTraP2, band interpolation and Boltzmann transport, 4 runs (10 atoms, 8 bands): from 7 s (134 irreducible k-points) to 48 s (2,798 irreducible k-points) on 4 vCPUs (AMD EPYC), summing to 76 s.", "BoltzTraP2, band interpolation and Boltzmann transport (10 atoms, 8 bands, 8,845 irreducible k-points): 3.2 min on 32 vCPUs (AMD EPYC).", "Together these used 3.7 vCPU-hours."]}}